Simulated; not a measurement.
{"formula": "Pr4N2Se3", "space_group": "C2/c", "property": "effective masses", "method": {"name": "r²SCAN without spin–orbit coupling or phonons, as the bare bands' conductivity masses, averaged over each edge's carriers at 300 K", "program": "Our DFT code and BoltzTraP2 26.3.1", "known_error": "We have no test with 4f electrons in the core, and in our tests against HSE06 with spin–orbit coupling, r²SCAN's mean masses were 8% off for the electrons of 12 semiconductors and 13% off for the holes of nine, which were mostly too light."}, "notes": ["A carrier's mass is the harmonic mean over directions.", "The distance to the next band is the least at one k-point, among the states within 0.1 eV of the edge.", "Real 4f levels, which are left out, can lie within the gap, and then take the place of a band edge.", "Coordinates of k are in the reciprocal axes of the conventional cell.", "The remaining notes are on the crystal's structure and ground state.", "Pr is calculated as trivalent, with its 4f electrons held in the core, so their moment and levels are left out. Its PAW file is pslibrary's, regenerated with an added f projector that was set by agreement with VASP.", "The gap in r²SCAN is typically 20 to 30% too narrow, by our tests."], "values": {"electron_mass_mₑ": 0.86, "electron_masses_by_direction_mₑ": {"at 26° from [101]": 0.58, "at 11° from [10−1]": 0.73, "along b": 2.7}, "electron_density_of_states_mass_mₑ": 1.6, "effective_density_of_conduction_states_at_300_K_per_cm3": 5.2e+19, "conduction_bottom_at": "near k = (0, 0.44, 0)", "distance_to_the_next_conduction_band_eV": 0.62, "hole_mass_mₑ": 1.2, "hole_masses_by_direction_mₑ": {"along b": 0.89, "at 14° from [10−1]": 1.1, "at 23° from [101]": 2.3}, "hole_density_of_states_mass_mₑ": 2.7, "effective_density_of_valence_states_at_300_K_per_cm3": 1.1e+20, "valence_top_at": "near k = (0, 0.61, 0)", "distance_to_the_next_valence_band_eV": 0.07}, "structure": {"cell": {"a": 13.255, "b": 10.307, "c": 6.539, "beta": 89.8}, "sites": [["Pr", "8f", 0.126, 0.1833, 0.0297], ["Pr", "8f", 0.1647, 0.4204, 0.5717], ["N", "8f", 0.2056, 0.3761, 0.9149], ["Se", "4e", 0, 0.4034, 0.25], ["Se", "8f", 0.1157, 0.1313, 0.5348]], "relaxed_in": "r²SCAN", "starting_structure": "a measured one from the Crystallography Open Database"}, "ground_state": {"method": "r²SCAN", "program": "our DFT code", "energy_above_hull_meV_per_atom": 0, "magnetic_order_without_4f_moments": "none"}, "run_times": {"this_property": ["Our DFT code, r²SCAN single point with band energies, 6 runs (18 atoms, 24 k-points): from 14 s (bands at 37 k-points) to 32 s (bands at 261 k-points) on 16 vCPUs (AMD EPYC), summing to 2.5 min.", "Our DFT code, r²SCAN single point with band energies (18 atoms, 24 k-points, bands at 2 k-points): 14 s on 4 vCPUs (AMD EPYC).", "BoltzTraP2, band interpolation and Boltzmann transport (18 atoms, 5 bands, 627 irreducible k-points): 20 s on 4 vCPUs (AMD EPYC).", "Together these used 43 vCPU-minutes."]}}